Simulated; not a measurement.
{"formula": "CuCrTeO6", "space_group": "P4_2nm", "property": "orbital make-up of the electronic states", "method": {"name": "r²SCAN+U (U = 3 eV on Cu and 1 eV on Cr), with Löwdin's projections of the states", "program": "our DFT code", "known_error": "In our tests on eleven compounds of Cr to Ni, VASP's U, which acts on other orbitals than our DFT code's, gave the d states 1 to 9 points more of the valence edge, in one made the lowest empty state another band's, and moved the d states' centre up by up to 0.4 eV and the anion's p down by up to 0.6 in the five where those were compared, while another choice of orbitals often changes a share by 10 to 60% of itself."}, "notes": ["Our DFT code projects the states on free atoms' orbitals, made orthogonal by Löwdin's method, and our own script averages over energy, so counts and shares are approximate.", "A shell's centre is the mean energy of the middle 80% of its filled states, over all its element's atoms, and its marks are the means around their 10% and 90% points. Its count includes its share of the bonds, so a formally empty shell has one too.", "What a shell has below the lowest energy that is counted, as in the 2s bands of N, O and F, is left out, so its count can be short.", "Energies are from the Fermi level, and states are counted down to −12 eV, or −17 for Te 5s. A shell may have gaps between its marks, so its centre is a mean and needn't be a level. Weight in a distant band can pull a mark far out, and the centre too.", "The U lowers the filled states of the shell that it acts on and raises the empty ones, so these figures depend on its size.", "Densities of states are of both spins, and are converged to about 5%, except beside narrow peaks and in dips. Those at the Fermi level are averaged over about 0.1 eV, so beside a steep edge they take in its tail.", "The rest of the states lies in shells that aren't named, such as most elements' outer s, or in no orbital, as between the atoms. Most metals' empty p shells aren't projected on, so their neighbours' counts and shares take in part of that weight.", "These states are calculated without spin–orbit coupling, which would split Te 5p.", "The remaining notes are on the crystal's structure and ground state.", "r²SCAN+U can choose the wrong magnetic order, or give one to a crystal that really has none."], "caution": "The crystal's structure or ground state is in some doubt; see the notes after the results.", "structure": {"cell": {"a": 4.531, "c": 9.045}, "sites": [["Cu", "2a", 0, 0, 0], ["Cr", "2a", 0, 0, 0.3316], ["Te", "2a", 0, 0, 0.6655], ["O", "4c", 0.1922, 0.1922, 0.501], ["O", "4c", 0.1964, 0.1964, 0.8264], ["O", "4c", 0.1995, 0.1995, 0.1681]], "relaxed_in": "r²SCAN+U (U = 3 eV on Cu and 1 eV on Cr)", "starting_structure": "a calculated one from the Alexandria database"}, "values": {"filled_shells": {"Cu 3d": {"electrons_per_atom": 8.9, "centre_eV": -5.27, "lower_mark_eV": -7.2, "upper_mark_eV": -2.8}, "Cr 3d": {"electrons_per_atom": 4.0, "centre_eV": -2.67, "lower_mark_eV": -5.9, "upper_mark_eV": -0.4}, "Te 5s": {"electrons_per_atom": 0.7, "centre_eV": -10.68, "lower_mark_eV": -11.0, "upper_mark_eV": -7.7}, "Te 5p": {"electrons_per_atom": 1.2, "centre_eV": -6.54, "lower_mark_eV": -7.8, "upper_mark_eV": -3.8}, "O 2p": {"electrons_per_atom": 5.0, "centre_eV": -3.68, "lower_mark_eV": -7.1, "upper_mark_eV": -1.4}}, "states_at_the_fermi_level_per_eV_per_atom": 0.22, "mean_states_per_eV_per_atom_in_ranges_from_the_fermi_level": {"−1.5 to 0 eV": 0.41, "−0.3 to 0 eV": 0.31, "0 to 0.3 eV": 0.23, "0 to 1.5 eV": 0.15}, "shares_at_the_fermi_level_percent": {"O 2p": 44, "Cr 3d": 26, "Cu 3d": 24, "Te 5s": 1, "Te 5p": 1, "the rest": 5}, "states_at_the_fermi_level_per_eV_per_atom_of_its_element": {"Cu 3d": 0.47, "Cr 3d": 0.51, "Te 5s": 0.011, "Te 5p": 0.01, "O 2p": 0.14}}, "ground_state": {"method": "r²SCAN+U", "program": "our DFT code", "energy_above_hull_meV_per_atom": 48, "magnetic_order": "ferrimagnetic"}, "notes_on_the_results": {"notes": ["Within 1.5 eV of the Fermi level the density of states, per eV and atom and averaged over about 0.1 eV, is highest (0.87) at −1.35 eV. Within 1.5 eV of the Fermi level it is lowest (0.000) at the upper end of that range.", "The remaining notes are on the crystal's structure and ground state.", "The electrons with a U may settle in several states, and this is the lowest that a search found in this cell.", "The crystal comes out as a metal with its U, which suits insulators: a U favours moments, and an order of charges or orbitals that would open a gap can be missed."]}, "run_times": {"this_property": ["Our DFT code, r²SCAN+U single point with density of states (18 atoms, 256 k-points, 1,800-point k-mesh for the density of states, spin-polarised): 2.3 min on 16 vCPUs (AMD EPYC)."]}}